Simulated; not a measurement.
{"formula": "MgMn5Cr(PO4)6", "space_group": "P1", "property": "electric field gradients and quadrupole couplings", "method": {"name": "r²SCAN+U (U = 1.7 eV on Mn and 1 eV on Cr)", "program": "dft", "known_error": "In our tests on 74 crystals, none a known magnet or with a U, 83 quadrupole couplings lay typically 10% from the measured ones, but small ones can be far off, and in four salts with nearly degenerate d orbitals Fe's Mössbauer splittings were mostly 1.6 to 3 times too large."}, "notes": ["The gradients are for atoms at rest. Vzz is the tensor's principal value of largest size. A coupling is the size of eQVzz/h, for the isotope's tabulated quadrupole moment Q (Stone, IAEA, INDC(NDS)-0833, 2021). A site's number counts its element's sites in the structure's order.", "The gradients are those of the magnetic state, whose order, uneven filling of the orbitals or slight distortion can give a site a gradient or an asymmetry that the structure's symmetry forbids. Where it makes a site's atoms differ, the largest is given. An NQR line leaves out the hyperfine field of that order, which would split it.", "The remaining notes are on the crystal's structure and ground state.", "In our tests on oxides, the gap in r²SCAN with a U missed measured ones by 0.5 eV on average, and was about as often too wide as too narrow.", "r²SCAN+U can choose the wrong magnetic order, or give one to a crystal that really has none."], "caution": "Some of these results are doubtful; see the notes after them.", "values": {"sites": {"Mg": {"Vzz_1e21_V_per_m2": 1.5, "asymmetry": 0.09, "isotope": "25Mg", "quadrupole_coupling_size_MHz": 7.21, "highest_NQR_line_MHz": 2.16}, "Mn1": {"Vzz_1e21_V_per_m2": -3.51, "asymmetry": 0.48, "Vzz_axis": "at 84° to its shortest bond (to O)", "isotope": "55Mn", "quadrupole_coupling_size_MHz": 28.0, "highest_NQR_line_MHz": 8.07}, "Mn2": {"Vzz_1e21_V_per_m2": -5.38, "asymmetry": 0.86, "Vzz_axis": "towards a neighbouring O", "isotope": "55Mn", "quadrupole_coupling_size_MHz": 42.9, "highest_NQR_line_MHz": 11.6}, "Mn3": {"Vzz_1e21_V_per_m2": -5.12, "asymmetry": 0.25, "Vzz_axis": "at 80° to its shortest bond (to O)", "isotope": "55Mn", "quadrupole_coupling_size_MHz": 40.8, "highest_NQR_line_MHz": 12.1}, "Mn4": {"Vzz_1e21_V_per_m2": 7.25, "asymmetry": 0.6, "Vzz_axis": "at 75° to its shortest bond (to O)", "isotope": "55Mn", "quadrupole_coupling_size_MHz": 57.8, "highest_NQR_line_MHz": 16.3}, "Mn5": {"Vzz_1e21_V_per_m2": -5.21, "asymmetry": 0.88, "Vzz_axis": "at 25° to its shortest bond (to O)", "isotope": "55Mn", "quadrupole_coupling_size_MHz": 41.5, "highest_NQR_line_MHz": 11.2}, "Cr": {"Vzz_1e21_V_per_m2": -5.94, "asymmetry": 0.83, "isotope": "53Cr", "quadrupole_coupling_size_MHz": 21.5, "highest_NQR_line_MHz": 12.0}, "P1": {"Vzz_1e21_V_per_m2": -2.26, "asymmetry": 0.9}, "P2": {"Vzz_1e21_V_per_m2": 0.67, "asymmetry": 0.8}, "P3": {"Vzz_1e21_V_per_m2": -1.12, "asymmetry": 0.5}, "P4": {"Vzz_1e21_V_per_m2": -2.44, "asymmetry": 0.34}, "P5": {"Vzz_1e21_V_per_m2": 3.64, "asymmetry": 0.86}, "P6": {"Vzz_1e21_V_per_m2": 2.91, "asymmetry": 0.39}, "O1": {"Vzz_1e21_V_per_m2": 9.04, "asymmetry": 0.95, "isotope": "17O", "quadrupole_coupling_size_MHz": 5.59, "highest_NQR_line_MHz": 1.49}, "O2": {"Vzz_1e21_V_per_m2": 9.09, "asymmetry": 0.97, "isotope": "17O", "quadrupole_coupling_size_MHz": 5.62, "highest_NQR_line_MHz": 1.49}, "O3": {"Vzz_1e21_V_per_m2": 10.1, "asymmetry": 0.35, "isotope": "17O", "quadrupole_coupling_size_MHz": 6.24, "highest_NQR_line_MHz": 1.83}, "O4": {"Vzz_1e21_V_per_m2": 10.5, "asymmetry": 0.39, "isotope": "17O", "quadrupole_coupling_size_MHz": 6.5, "highest_NQR_line_MHz": 1.9}, "O5": {"Vzz_1e21_V_per_m2": 10.7, "asymmetry": 0.1, "isotope": "17O", "quadrupole_coupling_size_MHz": 6.63, "highest_NQR_line_MHz": 1.99}, "O6": {"Vzz_1e21_V_per_m2": 9.22, "asymmetry": 0.27, "isotope": "17O", "quadrupole_coupling_size_MHz": 5.71, "highest_NQR_line_MHz": 1.69}, "O7": {"Vzz_1e21_V_per_m2": 9.67, "asymmetry": 0.68, "isotope": "17O", "quadrupole_coupling_size_MHz": 5.99, "highest_NQR_line_MHz": 1.67}, "O8": {"Vzz_1e21_V_per_m2": 9.29, "asymmetry": 0.89, "isotope": "17O", "quadrupole_coupling_size_MHz": 5.75, "highest_NQR_line_MHz": 1.55}, "O9": {"Vzz_1e21_V_per_m2": 9.29, "asymmetry": 0.18, "isotope": "17O", "quadrupole_coupling_size_MHz": 5.75, "highest_NQR_line_MHz": 1.72}, "O10": {"Vzz_1e21_V_per_m2": 11.4, "asymmetry": 0.23, "isotope": "17O", "quadrupole_coupling_size_MHz": 7.03, "highest_NQR_line_MHz": 2.09}, "O11": {"Vzz_1e21_V_per_m2": 11.5, "asymmetry": 0.06, "isotope": "17O", "quadrupole_coupling_size_MHz": 7.1, "highest_NQR_line_MHz": 2.13}, "O12": {"Vzz_1e21_V_per_m2": 10.6, "asymmetry": 0.37, "isotope": "17O", "quadrupole_coupling_size_MHz": 6.55, "highest_NQR_line_MHz": 1.91}, "O13": {"Vzz_1e21_V_per_m2": 9.2, "asymmetry": 0.09, "isotope": "17O", "quadrupole_coupling_size_MHz": 5.69, "highest_NQR_line_MHz": 1.71}, "O14": {"Vzz_1e21_V_per_m2": 7.61, "asymmetry": 0.69, "isotope": "17O", "quadrupole_coupling_size_MHz": 4.71, "highest_NQR_line_MHz": 1.31}, "O15": {"Vzz_1e21_V_per_m2": 9.82, "asymmetry": 0.77, "isotope": "17O", "quadrupole_coupling_size_MHz": 6.08, "highest_NQR_line_MHz": 1.67}, "O16": {"Vzz_1e21_V_per_m2": 9.26, "asymmetry": 0.4, "isotope": "17O", "quadrupole_coupling_size_MHz": 5.73, "highest_NQR_line_MHz": 1.67}, "O17": {"Vzz_1e21_V_per_m2": 9.56, "asymmetry": 0.56, "isotope": "17O", "quadrupole_coupling_size_MHz": 5.92, "highest_NQR_line_MHz": 1.68}, "O18": {"Vzz_1e21_V_per_m2": 10.7, "asymmetry": 0.39, "isotope": "17O", "quadrupole_coupling_size_MHz": 6.63, "highest_NQR_line_MHz": 1.94}, "O19": {"Vzz_1e21_V_per_m2": 9.51, "asymmetry": 0.48, "isotope": "17O", "quadrupole_coupling_size_MHz": 5.88, "highest_NQR_line_MHz": 1.69}, "O20": {"Vzz_1e21_V_per_m2": 9.47, "asymmetry": 0.98, "isotope": "17O", "quadrupole_coupling_size_MHz": 5.86, "highest_NQR_line_MHz": 1.56}, "O21": {"Vzz_1e21_V_per_m2": 9.52, "asymmetry": 0.54, "isotope": "17O", "quadrupole_coupling_size_MHz": 5.89, "highest_NQR_line_MHz": 1.68}, "O22": {"Vzz_1e21_V_per_m2": 8.85, "asymmetry": 0.36, "isotope": "17O", "quadrupole_coupling_size_MHz": 5.48, "highest_NQR_line_MHz": 1.6}, "O23": {"Vzz_1e21_V_per_m2": 9.79, "asymmetry": 0.88, "isotope": "17O", "quadrupole_coupling_size_MHz": 6.06, "highest_NQR_line_MHz": 1.63}, "O24": {"Vzz_1e21_V_per_m2": 8.9, "asymmetry": 0.49, "isotope": "17O", "quadrupole_coupling_size_MHz": 5.51, "highest_NQR_line_MHz": 1.58}}}, "structure": {"cell": {"a": 8.458, "b": 8.223, "c": 8.552, "alpha": 92.51, "beta": 116.14, "gamma": 119.51}, "sites": [["Mg", "1a", 0.0087, 0.0095, 0.017], ["Mn", "1a", 0.1813, 0.4776, 0.2757], ["Mn", "1a", 0.5664, 0.7781, 0.9592], ["Mn", "1a", 0.6131, 0.2894, 0.4896], ["Mn", "1a", 0.8368, 0.0924, 0.5772], ["Mn", "1a", 0.8388, 0.5906, 0.1726], ["Cr", "1a", 0.1809, 0.9841, 0.7724], ["P", "1a", 0.0879, 0.5739, 0.575], ["P", "1a", 0.1222, 0.1045, 0.4013], ["P", "1a", 0.3672, 0.8827, 0.1583], ["P", "1a", 0.4094, 0.3841, 0.0928], ["P", "1a", 0.6876, 0.6807, 0.6811], ["P", "1a", 0.6865, 0.1692, 0.8758], ["O", "1a", 0.0522, 0.0438, 0.5402], ["O", "1a", 0.0909, 0.59, 0.3933], ["O", "1a", 0.0505, 0.7274, 0.6167], ["O", "1a", 0.0617, 0.2491, 0.3416], ["O", "1a", 0.2278, 0.673, 0.1532], ["O", "1a", 0.2806, 0.2482, 0.8944], ["O", "1a", 0.2209, 0.939, 0.0245], ["O", "1a", 0.232, 0.3312, 0.1367], ["O", "1a", 0.2851, 0.5968, 0.7251], ["O", "1a", 0.3592, 0.2004, 0.4866], ["O", "1a", 0.4485, 0.0614, 0.7989], ["O", "1a", 0.5239, 0.9089, 0.1021], ["O", "1a", 0.4989, 0.6556, 0.5169], ["O", "1a", 0.5773, 0.36, 0.2354], ["O", "1a", 0.5102, 0.0245, 0.3605], ["O", "1a", 0.5479, 0.6001, 0.1032], ["O", "1a", 0.6945, 0.6898, 0.8683], ["O", "1a", 0.7382, 0.5328, 0.6561], ["O", "1a", 0.7392, 0.1963, 0.7249], ["O", "1a", 0.7571, 0.0298, 0.9519], ["O", "1a", 0.8213, 0.3635, 0.0329], ["O", "1a", 0.8907, 0.9004, 0.7376], ["O", "1a", 0.8911, 0.3641, 0.5276], ["O", "1a", 0.9935, 0.9188, 0.23]], "relaxed_in": "r²SCAN+U (U = 1.7 eV on Mn and 1 eV on Cr)", "starting_structure": "a calculated one from the Materials Project"}, "ground_state": {"method": "r²SCAN+U", "program": "dft", "energy_above_hull_meV_per_atom": 51, "magnetic_order": "ferrimagnetic", "kind_of_order_is_decided_in_this_method": false}, "notes_on_the_results": {"notes": ["By Löwdin's projections, Mn2's d orbitals hold 4.97 electrons, and dxy + dx²−y² − (dxz + dyz)/2 − dz² is −0.39, with z along the axis of Vzz; Mn4's d orbitals hold 5.17 electrons, and dxy + dx²−y² − (dxz + dyz)/2 − dz² is +0.04, with z along the axis of Vzz; Mn5's d orbitals hold 5.18 electrons, and dxy + dx²−y² − (dxz + dyz)/2 − dz² is −0.03, with z along the axis of Vzz. These counts move charge from anions to cations, so they compare only between sites with like neighbours, and to about 0.03 electron. A positive imbalance makes Vzz more positive, but uneven p orbitals, which aren't counted, often outweigh it.", "Where the asymmetry is near 1, Vzz's sign and axis say little.", "The remaining notes are on the crystal's structure and ground state.", "The crystal's relaxation moved far from the starting structure.", "The magnetic order is undecided, since the lowest states are too close to rank with confidence.", "The electrons with a U may settle in several states, and this is the lowest that a search found in this cell."]}, "run_times": {"this_property": ["r²SCAN+U single point with electric field gradients (37 atoms, 144 k-points, spin-polarised): 4.6 min on 16 vCPUs (AMD EPYC).", "r²SCAN+U single point (37 atoms, 144 k-points, spin-polarised): 5.2 min on 16 vCPUs (AMD EPYC).", "Together these used 2.6 vCPU-hours."]}}